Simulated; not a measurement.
{"formula": "SrSbF5", "space_group": "Pbcm", "property": "effective masses", "method": {"name": "r²SCAN without spin–orbit coupling or phonons, as the bare bands' conductivity masses, averaged over each edge's carriers at 300 K", "program": "The DFT code and BoltzTraP2 26.3.1", "known_error": "We have no test on bands as narrow as its holes', whose masses depend strongly on the functional, and whose real carriers often hop as small polarons, while in our tests the electrons' masses of 12 semiconductors were 8% off HSE06's."}, "notes": ["A carrier's mass is the harmonic mean over directions.", "The distance to the next band is the least at one k-point, among the states within 0.1 eV of the edge.", "Spin–orbit coupling on its heavy atoms can change the masses markedly.", "Coordinates of k are in the reciprocal axes of the conventional cell.", "The remaining notes are on the crystal's structure and ground state.", "The gap of a halide in r²SCAN is typically 25 to 35% too narrow, by our tests."], "caution": "The crystal's structure or ground state is in some doubt; see the notes after the results.", "values": {"electron_mass_mₑ": 0.74, "electron_masses_by_direction_mₑ": {"along c": 0.66, "along a": 0.78, "along b": 0.8}, "electron_density_of_states_mass_mₑ": 0.75, "effective_density_of_conduction_states_at_300_K_per_cm3": 1.6e+19, "conduction_bottom_at": "Γ", "distance_to_the_next_conduction_band_eV": 0.05, "hole_mass_mₑ": 3.7, "hole_masses_by_direction_mₑ": {"along c": 2.4, "along a": 4.7, "along b": 5.5}, "hole_density_of_states_mass_mₑ": 3.8, "effective_density_of_valence_states_at_300_K_per_cm3": 1.9e+20, "valence_top_at": "zone-boundary point k = (0.5, 0, 0)", "distance_to_the_next_valence_band_eV": 0.0}, "structure": {"cell": {"a": 4.403, "b": 8.801, "c": 11.179}, "sites": [["Sr", "4c", 0.013, 0.25, 0], ["Sb", "4d", 0.3922, 0.0541, 0.25], ["F", "4d", 0.0764, 0.2146, 0.25], ["F", "8e", 0.0897, 0.5117, 0.6129], ["F", "8e", 0.4743, 0.703, 0.1119]], "relaxed_in": "r²SCAN", "starting_structure": "a measured one from the Crystallography Open Database"}, "ground_state": {"method": "r²SCAN", "program": "dft", "energy_above_hull_meV_per_atom": 0, "magnetic_order": "none"}, "notes_on_the_results": {"notes": ["The remaining notes are on the crystal's structure and ground state.", "Learned potentials relaxed some other structures of this formula and put them higher, and DFT didn't calculate them, so one may still be lower."]}, "run_times": {"this_property": ["r²SCAN single point with band energies, 6 runs (28 atoms, 24 k-points): from 10 s (bands at 30 k-points) to 37 s (bands at 320 k-points) on 16 vCPUs (AMD EPYC), summing to 2.3 min.", "BoltzTraP2, band interpolation and Boltzmann transport (28 atoms, 8 bands, 480 irreducible k-points): 9 s on 4 vCPUs (Intel Xeon).", "Together these used 38 vCPU-minutes."]}}